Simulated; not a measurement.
{"step": "Si2Cl6* → 2 SiCl3*", "covered_by": "PF3*, 4 in the cell, or 3.4 a nm²", "face": "CoSi(100)", "about": "Part of a network of reactions for the thermal atomic layer deposition of CoSi on itself. The slab was cut from the crystal at rev-vdW-DF2's lattice (a = 4.419 Å), and is 7.5 Å thick, with its lowest 50% of atoms held and Co and Si outermost. In rev-vdW-DF2 it had the lowest surface energy, by only 1 to 3%, of 29 endings of 6 low-index faces that aren't polar, each in its smallest cell, at chemical potentials midway between those of the film's equilibria with its two neighbouring solids. In rev-vdW-DF2's tests of this slab with Cl, CO and an adatom, a finer k-mesh than the energies' moved an energy of adsorption by up to 0.008 eV (0.5%), a wider cell (where the site was the same) by 0.005 eV (0.3%), and more held layers by 0.01 eV (0.7%), where the percentages are of those energies' mean size. The clean slab has no moment in rev-vdW-DF2, but r²SCAN+rVV10 has a magnetic state that is 20 meV an atom lower, which isn't used.", "method": "Plane-wave PAW DFT in our DFT code. rev-vdW-DF2 made the structures and vibrations, from starts that learned potentials proposed, and r²SCAN+rVV10, optB88-vdW and RPBE are single points on those structures. optB88-vdW is close kin to rev-vdW-DF2, so their agreement shows little. RPBE has no dispersion, so it binds large fragments too weakly, to the slab and to each other. A star marks what is adsorbed. Energies are electronic, with no zero-point energy unless they say so. PET-MAD ran with D3 dispersion. The slab is Co48Si48, with its lowest 48 atoms held, in a cell of 1.17 nm² by 27.5 Å, with a dipole correction. Its k-mesh is 2×2 shifted for structures and 3×3 for energies, which are extrapolated from a Gaussian smearing of 0.2 eV. Each energy had a search for lower electronic states. rev-vdW-DF2's also tested for a magnet, and the other methods have spin only where it found one. In a bond or a structure the slab's atoms are marked (s) and the layer's (l), and z is from the slab's highest atom under the layer alone. Atoms count as bonded within 1.22 times the sum of their covalent radii plus 0.1 Å, and hollows of different stacking aren't told apart. Wavenumbers are with the slab held still, so by the reduced mass the stretch of a bond to one of its atoms is too low, by up to about half where that atom is much the lighter. The layer is held still too, so the stretch of a heavy atom's bond to one of its light atoms can be several times too low. The layer's copies are spectators, and whatever the equation names is added to them. Every structure has that same count, which stay whole on the slab but are arranged anew, and its energy is taken against the layer alone, as its own search arranged it, which needn't be the lowest way. What is added can squeeze the spectators into the rest of a small cell, which can cost more than on a wide face at this coverage. Only a metal atom that is added, bare or in a complex, may bond to spectators, and not if one of its ligands is their like. Any other bond to one counts as another species, and so as another step. Whether such a layer would form, or last at a process's temperature, isn't tested here. Each reactant and product is at its lowest found, in a cell of its own with the whole layer. But Si2Cl6* was sought by landing the free molecule, so a lower form may lie behind a barrier. A path may pass through such a form, and the values still count from the given one.", "the_layer_alone_in_rev-vdW-DF2": {"copies_by_their_bonds": {"P to 1 Co": 4}}, "search": "The learned potential PET-MAD began 18 scans and 40 guesses with the bonds half made, tried tops in 112 further arrangements of the spectators, and refined the lowest. Another search began from a low pose of Si2Cl6* that DFT had relaxed, and DFT also tried pulling that apart. DFT tried only the lowest few paths, and a lower one may exist. Moves between sites, of the spectators too, are taken to be faster than the step.", "known_errors": ["Against 15 barriers of small molecules on Ru, Rh, Ir and NiAl, derived from measurements (three are those of functionals that match molecular beams, one of them RPBE), the mean absolute error was 0.41 eV (46% of the mean size) in rev-vdW-DF2, 0.50 (55%) in r²SCAN+rVV10, 0.35 (39%) in optB88-vdW and 0.16 (18%) in RPBE. On average rev-vdW-DF2 put the 7 from the gas 0.56 eV (77%) too low, the 5 splittings on the surface 0.29 eV (31%) too low and the 3 recombinations 0.28 eV (22%) too high. In rev-vdW-DF2, 29 differences between them of over 0.2 eV (0.87 on average) were 58% off, and 86% had the right sign. So rev-vdW-DF2 missed our pass mark (0.2 eV and 25%, with differences under 50% off and 85% right in sign). RPBE met it. Trends between faces are barely tested. No measured case had a halogen, a precursor or a large ligand, or was on Mo or a silicide.", "That check is of clean faces. Among spectators only two values were checked, water's binding among O on Ru and CO's barrier to burning among O on Rh (with 0.44 of a layer, against the measured 0.5), and the mean absolute error was 0.18 eV (20% of the mean size) in rev-vdW-DF2, 0.33 (37%) in r²SCAN+rVV10, 0.18 (21%) in optB88-vdW and 0.27 (30%) in RPBE. These are too few for a pass.", "A lower arrangement may exist. A fragment that is no step's reactant has seldom had such a start.", "Of 161 random states and tops on covered faces, a search twice as long from another seed found one lower by over 0.1 eV for 29 (18%), by 1.12 eV at most, and only a higher one for 25. It found one for 1 of the 2 that had none.", "In 14 random cases with no spin in the narrower cells, VASP's r²SCAN+rVV10 gave the saddles' heights over their two ends within 0.008 eV of this program's on average (1.0% of their mean size), and 0.04 eV at worst."], "outcome": "The top is a saddle that was converged on DFT's forces, with a negative curvature along its mode. DFT relaxations from its two sides gave the structures before and after it. Those could stop at 0.05 eV/Å, so either may be a shelf and no true minimum.", "top_above_the_reactants_eV": {"covered": {"rev-vdW-DF2": 1.87, "r²SCAN+rVV10": 2.03, "optB88-vdW": 1.98, "RPBE": 2.59, "range": "0.72 eV, 34% of their mean size (0.16 eV without RPBE)"}, "clean": {"rev-vdW-DF2": 0.24, "r²SCAN+rVV10": 0.35, "optB88-vdW": 0.3, "RPBE": 0.46}}, "top_above_the_free_molecule_eV": {"covered": {"rev-vdW-DF2": 0.82, "r²SCAN+rVV10": 0.8, "optB88-vdW": 0.73, "RPBE": 3.73, "range": "3.00 eV, 197% of their mean size (0.09 eV without RPBE)", "signs": "agree"}, "clean": {"rev-vdW-DF2": -1.5, "r²SCAN+rVV10": -1.51, "optB88-vdW": -1.47, "RPBE": 0.61}}, "rise_of_the_top_from_the_clean_face_eV": {"rev-vdW-DF2": 2.32, "r²SCAN+rVV10": 2.31, "optB88-vdW": 2.2, "RPBE": 3.12, "range": "0.92 eV, 37% of their mean size (0.12 eV without RPBE)", "signs": "agree"}, "entrance": "PET-MAD pressed the molecule through the layer onto the slab and lifted it off in several ways, and DFT relaxed only the highest point of the lowest one or two, with the height of its centre held and springs that keep its bonds from stretching far, which can raise it. A point whose layer then moved by over 0.8 Å is passed over, so the easiest way in may be lower. It lay 4.7 Å from the slab, and at -0.27 eV against the free molecule in rev-vdW-DF2. So no clear barrier over the gas was seen, but the potential may hide one further in. The layer moved by up to 0.6 Å in that relaxation, so a point further in may lie higher.", "rates": {"about": "By transition-state theory, at kT/h over the highest in free energy of the top and the two sides, with no tunnelling, diffusion or count of equivalent paths. Where two fragments meet, a constant is per site, and is to be multiplied by both coverages. The adsorbate's atoms vibrate harmonically on a rigid slab, with imaginary modes and those under 50 cm⁻¹ raised to that, which understates the entropy of what is loosely bound. They leave out the layer's own vibrations and the entropy of its arrangements. The products apart have no energy here, so no rise to them is counted.", "°C": [200, 300, 400], "forward": {"rev-vdW-DF2_zero_point_change_to_the_top_eV": -0.03, "rev-vdW-DF2_prefactor_over_the_top_at_300_°C_per_s": "3.5e+12", "log10_rate_constant_per_s": {"rev-vdW-DF2": [-7.1, -3.6, -1.2], "r²SCAN+rVV10": [-8.7, -5.0, -2.4], "optB88-vdW": [-8.3, -4.6, -2.0], "RPBE": [-14.8, -10.0, -6.6], "range": [7.7, 6.4, 5.4], "range_without_RPBE": [1.6, 1.4, 1.2]}}, "from_the_gas": {"about": "Of an ideal gas that is trapped at every collision, and then either leaves or takes this step, on 15 sites a nm². It assumes a free way to where the path begins, which may be a ready hole in the layer, so the real chance may be orders of magnitude lower.", "collisions_per_site_and_s_at_10_Pa": [4900.0, 4500.0, 4100.0], "log10_chance_per_collision_if_the_way_in_is_free": {"rev-vdW-DF2": [-14.7, -13.0, -11.8], "r²SCAN+rVV10": [-14.5, -12.9, -11.7], "optB88-vdW": [-13.8, -12.3, -11.2], "RPBE": [-45.7, -38.6, -33.6], "range": [31.9, 26.3, 22.4], "range_without_RPBE": [0.9, 0.7, 0.6]}}}, "in_rev-vdW-DF2": {"apart": {"Si2Cl6*": "Si to 1 Si; Cl to 1 Co (×2)"}, "along_the_path": {"before": {"eV_against_the_top_on_the_structures_mesh": -1.03, "parting_Si2–Si5_Å": 2.43, "bonded": "Si to 1 Co and 1 Si; Cl to 1 Co (×2)"}, "top": {"eV_against_the_top_on_the_structures_mesh": 0.0, "parting_Si2–Si5_Å": 3.06, "bonded": "Cl to 1 Si; Si to 1 Co and 1 Si; Cl to 1 Co (×2)"}, "after": {"eV_against_the_top_on_the_structures_mesh": -0.19, "parting_Si2–Si5_Å": 4.03, "bonded": "Cl to 1 Si; Si to 1 Co and 2 Si; Cl to 1 Co (×2)"}}, "at_the_top": {"bonds_to_the_slab_Å": {"Cl1–Si(s)": [2.29], "Si5–Co(s)": [2.31], "Si5–Si(s)": [2.88], "Cl7–Co(s)": [2.29], "Cl8–Co(s)": [2.31]}, "own_bonds_Å": {"Cl1–Si2": 2.6, "Si2–Cl3": 2.1, "Si2–Cl4": 2.1, "Si5–Cl6": 2.09, "Si5–Cl7": 2.24, "Si5–Cl8": 2.22}, "bader_charge_e": -0.7, "bader_charges_e": {"Cl1": -0.65, "Si2": 1.5, "Cl3": -0.7, "Cl4": -0.7, "Si5": 1.76, "Cl6": -0.69, "Cl7": -0.59, "Cl8": -0.61}, "work_function_eV": {"the_layer_alone": 5.47, "with_it": 5.79}, "wavenumbers_cm-1": "123i 28 51 60 91 97 106 116 127 134 144 169 174 185 187 197 227 232 241 297 369 474 490 491", "to_the_nearest_spectators_Å": ["Cl6–P(l) 3.31", "Cl6–P(l) 3.33", "Cl1–P(l) 3.34"], "structure_Å": "Cl1 0.00 0.00 2.08; Si2 1.01 1.03 4.24; Cl3 -0.77 1.50 5.24; Cl4 1.59 -0.77 5.14; Si5 2.17 2.34 1.72; Cl6 3.29 3.49 3.05; Cl7 3.22 0.39 2.07; Cl8 0.19 3.27 2.13; Si(s) 0.62 0.66 -0.03; Co(s) 2.22 2.34 -0.58; Co(s) 2.87 -0.24 -0.10; Co(s) -0.34 2.94 -0.09; P(l) 2.80 6.59 2.00; P(l) 6.43 3.11 1.99; P(l) -3.34 -0.01 2.06"}}, "notes": ["Past the top further bonds part, to give SiCl3* + SiCl2* + Cl*, so the path doesn't end at the equation's products.", "In RPBE the reactant lies above the free molecule at this structure, so barriers and rates from that state mean little there."], "doubts": ["Some of these results are doubtful; see the notes after them."], "notes_on_the_results": {"doubts": ["In rev-vdW-DF2 2 of 5 starts of Si2Cl6* on the clean face didn't stay as they were. The lowest of those became SiCl2SiCl3* + Cl*, 0.03 eV above the given state, which may be short-lived."]}, "run_times": ["a search for a fragment's layers with the learned potential PET-MAD (132 atoms): 3,594 s on 16 vCPUs (AMD EPYC).", "anneals by molecular dynamics, and relaxations with a learned potential, and not DFT (112 atoms): 100 s on one shared H100.", "relaxations with a learned potential, and not DFT (112 atoms): 2 s on one shared H100.", "rev-vdW-DF2 relaxation of a slab in our DFT code, 5 runs (112 atoms): 88 to 270 s each on 16 vCPUs (AMD EPYC).", "rev-vdW-DF2 single point on a slab in our DFT code, with a search for lower electronic states, 4 runs (112 to 120 atoms): 30 to 1,454 s each on 16 vCPUs (AMD EPYC, Intel Xeon).", "a search for a fragment's poses with the learned potential PET-MAD (104 atoms): 1,308 s on 16 vCPUs (AMD EPYC).", "a search for a step's saddles with the learned potential PET-MAD, 3 runs (104 to 120 atoms): 968 to 7,074 s each on 16 vCPUs (AMD EPYC, Intel Xeon).", "a search for a fragment's poses among spectators with the learned potential PET-MAD (120 atoms): 1,300 s on 16 vCPUs (AMD EPYC).", "rev-vdW-DF2 search for a saddle and its ends in our DFT code, with the learned potential PET-MAD choosing the steps, 3 runs (120 atoms): 1,055 to 1,490 s each on 16 vCPUs (AMD EPYC, Intel Xeon).", "r²SCAN+rVV10 single point on a slab in our DFT code, with a search for lower electronic states, 2 runs (112 to 120 atoms): 352 to 385 s each on 16 vCPUs (Intel Xeon).", "optB88-vdW single point on a slab in our DFT code, with a search for lower electronic states, 2 runs (112 to 120 atoms): 96 to 111 s each on 16 vCPUs (AMD EPYC, Intel Xeon).", "RPBE single point on a slab in our DFT code, with a search for lower electronic states, 2 runs (112 to 120 atoms): 110 to 116 s each on 16 vCPUs (Intel Xeon).", "rev-vdW-DF2 force constants of an adsorbate by finite differences in our DFT code, 2 runs (120 atoms): 412 to 588 s each on 16 vCPUs (AMD EPYC)."]}